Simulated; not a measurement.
{"formula": "Pd3PtB2", "space_group": "Pm", "property": "optical response and colour of a metal", "method": {"name": "r²SCAN", "program": "dft", "known_error": "In our tests on 21 metals, its reflectance near 633 nm missed the measured one by 4 percentage points in the median, but by 19 to 28 in copper, TiN and AuAl₂, and in an earlier test by 38 in VN."}, "notes": ["The spectrum is that of independent particles, without local fields or spin–orbit coupling. The free electrons' damping isn't calculated, but taken as 0.1 eV. The transitions between bands are smeared by 0.1 eV, and their lifetimes, which would smooth peaks and dips, are left out.", "A reflectance is a flat surface's at normal incidence, and the colour is that of its mirror reflection in daylight. They and ε are means over polarisations. The film is free-standing and has that mean ε, and the sunlight is AM1.5G. The sphere is far smaller than the wavelength, and a value for a range is a mean over photon energy.", "The lowest plasmon is taken as the first energy at which ε₁ rises through zero with an ε₂ under 2, or under 5 if that zero is sharp. The strongest peak of energy loss can lie far higher. Over 8 eV ε₁ often grazes zero, so the plasmon can be many eV wide, and another zero could have counted. Its energy hasn't been tested against measurement."], "values": {"unscreened_plasma_energy_of_free_electrons_eV": 5.62, "least_unscreened_plasma_energy_over_polarisations_eV": 4.1, "polarisation_of_plasmon_and_onset": "in the direction in which the crystal conducts best", "lowest_plasmon_eV": 20.32, "interband_onset_eV": null, "reflectance_percent": {"450 nm": 44, "550 nm": 43, "633 nm": 47, "650 nm": 47}, "permittivity_at_633_nm": {"ε1": 4.6, "ε2": 16}, "interband_ε2": {"0.5 eV": 16, "0.75 eV": 11, "1 eV": 9.9, "1.25 eV": 6.7, "1.5 eV": 8.5, "2 eV": 15, "3 eV": 12, "5 eV": 11}, "colour_CIELAB": {"L*": 72, "a*": 2, "b*": 0, "C*": 2}, "sunlight_absorbed_by_an_opaque_piece_percent": 46, "daylight_through_a_10_nm_film_percent": 30, "width_of_hyperbolic_range_eV": 0.4, "absorption_of_a_small_sphere_in_water_um2_per_um3": {"400 to 700 nm": 16, "700 to 1350 nm": 7.8}, "mean_interband_ε2_from_800_to_2500_nm": 9.6}, "structure": {"cell": {"a": 4.638, "b": 3.181, "c": 5.214, "beta": 91.02}, "sites": [["Pd", "1a", 0, 0, 0], ["Pd", "1a", 0.4884, 0, 0.6857], ["Pd", "1b", 0.4956, 0.5, 0.1824], ["Pt", "1b", 0.988, 0.5, 0.4987], ["B", "1a", 0.7527, 0, 0.3459], ["B", "1b", 0.2406, 0.5, 0.8383]], "relaxed_in": "r²SCAN", "starting_structure": "a calculated one from the Open Quantum Materials Database"}, "ground_state": {"method": "r²SCAN", "program": "dft", "energy_above_hull_meV_per_atom": 0, "magnetic_order": "none"}, "notes_on_the_results": {"notes": ["The free electrons' plasma energy is 5.62 eV (6.7 perpendicular to the ab plane, 5.8 along a and 4.1 along b). The plasmon is given for light polarised in the direction in which the crystal conducts best. That polarisation's ε₁ first rises through zero at 2.07 eV, but with an ε₂ of 8.5 that is too damped to count as a plasmon. The lowest zero that is sharp, or has little loss, is the plasmon at 20.32 eV.", "Up to 8 eV, the mean ε₂ of the transitions between bands has local peaks of 16 at 2.0 eV and 11 at 4.6 eV. For light polarised in the direction in which the crystal conducts best, the ε₂ of the transitions between bands is already over 1 at 0.3 eV, the lowest energy that is looked at, so no onset is given. A clear window, in which it stays under 1 just above the plasmon, is looked for only where the plasmon lies under 5 eV.", "At 633 nm, by axis, ε is −1.1 + 8.2i at 3° from c, 6.9 + 17i nearly perpendicular to the bc plane and 8.1 + 23i along b. Depending on the polarisation, the reflectance runs from 42 to 52%, a contrast of 10 points.", "Between 0.5 and 5 eV, a small sphere of it in water absorbs with its most prominent peak at 1.22 eV, where its cross-section for each volume is 11 μm² per μm³ and ε is −3.4 + 4.9i for the polarisation that absorbs most. By 5 eV that cross-section has risen further, to 44. The sphere's plasmon needs ε₁ near −3.5 and a small ε₂.", "From 1.25 eV to 1.65 eV the crystal is hyperbolic: ε₁ is negative for one polarisation and positive for another, and in both larger in size than ε₂. The loss matters least at 1.40 eV, where ε is −16 + 7.8i along c and 15 + 11i along b. Its lower end is set by the positive ε₁, and just beyond it ε is 9.4 + 9.7i along b. Its upper end is set by the negative ε₁, and just beyond it ε is −6.4 + 6.7i along c."]}, "run_times": {"this_property": ["r²SCAN single point with independent-particle optics (6 atoms, 756 k-points, 378-point k-mesh for the optics, 85 bands, k·p interpolation between the k-points): 94 s on 4 vCPUs (AMD EPYC)."]}}